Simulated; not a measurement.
{"formula": "Sr5Ge5Si2", "space_group": "C2/m", "property": "Bader charges", "method": {"name": "r²SCAN, with Bader's analysis of the density", "program": "our DFT code", "known_error": "In our tests on over 100 crystals, our DFT code's and VASP's mean charges of an element differed by 0.01 e in the median, and by about 0.3 e at most, in perchlorates, where our DFT code's match a calculation with all the electrons."}, "notes": ["Sites are numbered by element in the order of the structure's list, and are given only where an element's atoms differ by 0.05 e or more.", "A Bader charge is not an oxidation state: in a salt it's usually smaller, and in an alloy it also counts how the atoms share the space.", "Our own script averages the atoms' charges, and gives any maximum of the density on a bond between two like atoms of a non-metal or metalloid to those atoms.", "Electrons between the atoms, as in an electride, count as an atom's unless the density has a maximum there."], "values": {"mean_charges_e": {"Sr": 1.34, "Ge": -1.11, "Si": -0.57}, "charges_of_unlike_sites_e": {"Ge1": -1.0, "Ge2": -0.95, "Ge3": -1.33}, "mean_basin_volumes_Å3": {"Sr": 20.5, "Ge": 34.0, "Si": 24.4}}, "structure": {"cell": {"a": 16.187, "b": 4.003, "c": 11.987, "beta": 124.29}, "sites": [["Sr", "2a", 0, 0, 0], ["Sr", "4i", 0.3118, 0, 0.4174], ["Sr", "4i", 0.3767, 0, 0.1803], ["Ge", "2c", 0, 0, 0.5], ["Ge", "4i", 0.07, 0, 0.3236], ["Ge", "4i", 0.3024, 0, 0.8648], ["Si", "4i", 0.3797, 0, 0.7433]], "relaxed_in": "r²SCAN", "starting_structure": "a calculated one from the Alexandria database"}, "ground_state": {"method": "r²SCAN", "program": "our DFT code", "energy_above_hull_meV_per_atom": 92, "magnetic_order": "none"}, "run_times": {"this_property": ["Our DFT code, r²SCAN single point with Bader charges (12 atoms, 300 k-points): 24 s on 16 vCPUs (Intel Xeon)."]}}